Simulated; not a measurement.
{"formula": "LaSnF7", "space_group": "P2_1", "property": "Mössbauer parameters", "of": {"nucleus": "119Sn"}, "method": {"name": "r²SCAN", "program": "dft", "known_error": "In our tests its isomer shifts missed 27 measured ones by 0.12 mm/s on average, and its splittings were typically a quarter off, and too large for tin(II)."}, "notes": ["The parameters are for atoms at rest. Velocities are for the γ ray of 23.87 keV. The splitting has the sign of eQVzz, for the excited level's tabulated quadrupole moment Q of −132 mb (Stone, IAEA, INDC(NDS)-0833, 2021).", "The isomer shift is against CaSnO₃ or SnO₂, from the density at the nucleus by a straight line that is fitted to the measured shifts of 27 sites. How well it ranks similar crystals hasn't been tested.", "Spin–orbit coupling is left out, which can move the gradients at and beside Sn. In our tests it moved some heavy elements' by next to nothing, and Bi's in Bi₂Se₃ by over half.", "Where the asymmetry is near 1, the signs and Vzz's axis say little.", "The remaining notes are on the crystal's structure and ground state.", "The gap of a halide in r²SCAN is typically 25 to 35% too narrow, by our tests."], "caution": "The crystal's structure or ground state is in some doubt; see the notes after the results.", "values": {"sites": {"Sn": {"isomer_shift_mm_per_s": -0.37, "quadrupole_splitting_mm_per_s": 0.13, "Vzz_1e21_V_per_m2": 1.35, "asymmetry": 0.97}}}, "structure": {"cell": {"a": 6.29, "b": 5.808, "c": 8.459, "beta": 102.05}, "sites": [["La", "2a", 0.1621, 0, 0.1884], ["Sn", "2a", 0.3073, 0.0106, 0.7228], ["F", "2a", 0.0609, 0.7977, 0.7123], ["F", "2a", 0.0643, 0.6709, 0.0305], ["F", "2a", 0.1113, 0.2795, 0.7077], ["F", "2a", 0.2613, 0.001, 0.4861], ["F", "2a", 0.3588, 0.021, 0.9607], ["F", "2a", 0.4524, 0.729, 0.2739], ["F", "2a", 0.4781, 0.258, 0.2609]], "relaxed_in": "r²SCAN", "starting_structure": "a guess, made by putting other elements into another crystal's structure, and relaxing or resizing it with learned potentials"}, "ground_state": {"method": "r²SCAN", "program": "dft", "energy_above_hull_meV_per_atom": 6, "magnetic_order": "none"}, "notes_on_the_results": {"notes": ["At Sn the asymmetry is so near 1 that the quadrupole splitting and Vzz have no sign.", "By Löwdin's projections, Sn's valence shell holds 0.70 s and 1.18 p electrons, of which the p orbital along the axis of Vzz holds 0.39 electrons, and the two across it 0.39 each on average. These counts move charge from anions to cations, so they compare only between sites with like neighbours, and to about 0.03 electron. In our tests an imbalance of under 0.2 electron followed the gradient poorly. In a few test crystals an s electron was worth about +3.6 mm/s of shift, and a p electron −0.4.", "The remaining notes are on the crystal's structure and ground state.", "The crystal lies 6 meV per atom above another structure of this formula, one from the Materials Project in space group P2_1/c."]}, "run_times": {"this_property": ["r²SCAN single point with electric field gradients (18 atoms, 120 k-points): 12 s on 16 vCPUs (AMD EPYC).", "r²SCAN single point (18 atoms, 120 k-points): 15 s on 16 vCPUs (AMD EPYC).", "Together these used 7.2 vCPU-minutes."]}}